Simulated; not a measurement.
{"material": "amorphous La₀.₇Al₀.₃O₁.₅ on GaN", "family": "amorphous insulators on GaN and silicon carbide", "design": {"channel": "GaN", "host": "La", "guest": "Al", "share": 0.3, "nitrogen": 0}, "what": "one cell of amorphous La₀.₇Al₀.₃O₁.₅", "formula": "Al12La28O60", "method": "Quenched from the melt with the learned potential PET-MAD, which also gave the vibrations, and relaxed with its cell in r²SCAN (our DFT code). The gap with vibrations is from one snapshot, so its difference from the gap at rest is noisy. A gap is at Γ. It passes over one filled level for every 20 anions, and up to as many empty ones that are spread over fewer than ten atoms. The optical permittivity is from r²SCAN in VASP.", "check_against_measurements": {"summary": "Barriers for holes were compared with 18 photoemission values from three groups, mostly of simple oxides on GaN. A change of insulator within one group's values was 0.63 eV off, against 1.03 eV for predicting no change, but among the metal oxides alone it was hardly better than predicting no change. Barriers for electrons failed the same check (1.6 eV off, no better than no change), and oxynitrides, the interface's own dipole and the other properties are unchecked.", "properties": {"barrier for holes": {"bar": "missed, with an error in a change of 0.63 eV, where 0.5 was allowed and predicting no change gives 1.03", "least_change_taken_as_resolved": "0.65 eV"}}, "failed": {"barrier for electrons": "an error in a change of 1.63 eV, against a bar of 0.50 and 1.60 for predicting no change"}}, "known_limit": "Against 12 measured cases on GaN and SiC, ten of this method's conduction edges were within about 0.8 eV, as often high as low. MgO's was about 3 eV too low, and that of an oxide of Al and Ti 1.5 eV too high. So a change in the barrier for electrons between insulators was no better than predicting none.", "caveats": ["By our own rule, a cell is partly crystallised if its cations' strongest Bragg peak is over half a perfect crystal's. Glassy ones have 0.15 to 0.4 of it, and some lie between.", "The hybrid's gaps of these glasses can miss those of real films by about 2 eV either way. Silica's is 9.9 eV against a measured 8.9 (Afanas'ev and Stesmans, 2000), and MgO's barriers on GaN are 2.3 eV for holes and 0.1 for electrons, against a measured 1.2 and 2.8 (Supardan and colleagues, 2019)."], "quench_ps": 14.1, "partly_crystallised": false, "density_g_cm3": 5.306, "optical_permittivity_zz": 3.713, "gap_ev": {"r2scan": 4.095, "hse06": 5.117, "dielectric_dependent_pbe0": 6.029, "dielectric_dependent_pbe0_with_vibrations": 5.659}, "cations": {"Al": {"anions_around": 4.0, "median_bond_angstrom": 1.767}, "La": {"anions_around": 6.607, "median_bond_angstrom": 2.485}}, "largest_force_left_ev_angstrom": 0.043, "structure_from_learned_potential": {"lattice_angstrom": [[11.704, 0.0, 0.0], [0.0, 11.704, 0.0], [0.0, 0.0, 11.704]], "sites_fractional": [["Al", 0.2385, 0.7822, 0.6272], ["O", 0.0108, 0.3717, 0.165], ["O", 0.1326, 0.9361, 0.3426], ["La", 0.8189, 0.216, 0.4564], ["Al", 0.1253, 0.2479, 0.4664], ["La", 0.7053, 0.0602, 0.1349], ["La", 0.5943, 0.8716, 0.7632], ["La", 0.316, 0.0053, 0.3989], ["O", 0.9645, 0.6367, 0.4669], ["O", 0.658, 0.2166, 0.9987], ["O", 0.1161, 0.3637, 0.7584], ["La", 0.5993, 0.5133, 0.34], ["O", 0.7552, 0.9055, 0.2625], ["La", 0.8114, 0.6985, 0.1839], ["O", 0.2337, 0.4896, 0.08], ["La", 0.7824, 0.7116, 0.5144], ["La", 0.121, 0.7715, 0.8459], ["O", 0.1644, 0.2745, 0.9695], ["Al", 0.1412, 0.2203, 0.7109], ["La", 0.958, 0.9871, 0.6526], ["O", 0.6762, 0.6925, 0.336], ["O", 0.3779, 0.6286, 0.1776], ["La", 0.9928, 0.4702, 0.3517], ["O", 0.8551, 0.1927, 0.1994], ["La", 0.0202, 0.1237, 0.96], ["Al", 0.4038, 0.0074, 0.1299], ["O", 0.6695, 0.1365, 0.3357], ["O", 0.4964, 0.0457, 0.7621], ["La", 0.6541, 0.9838, 0.4593], ["Al", 0.5677, 0.5846, 0.9642], ["Al", 0.9969, 0.232, 0.2162], ["O", 0.68, 0.5393, 0.5224], ["La", 0.9429, 0.9785, 0.28], ["O", 0.0648, 0.181, 0.5854], ["Al", 0.5558, 0.3242, 0.0371], ["Al", 0.8481, 0.932, 0.9099], ["O", 0.0979, 0.8433, 0.6141], ["La", 0.2647, 0.2484, 0.1317], ["O", 0.5938, 0.3521, 0.184], ["O", 0.617, 0.649, 0.8338], ["La", 0.5199, 0.7823, 0.2089], ["O", 0.3117, 0.8144, 0.5012], ["O", 0.538, 0.7503, 0.6095], ["O", 0.3902, 0.1144, 0.233], ["O", 0.6201, 0.4426, 0.9681], ["La", 0.1628, 0.88, 0.127], ["La", 0.496, 0.2427, 0.3339], ["O", 0.0853, 0.1243, 0.1625], ["O", 0.5388, 0.9557, 0.1027], ["O", 0.9334, 0.8357, 0.8293], ["O", 0.8795, 0.0249, 0.463], ["O", 0.8803, 0.3944, 0.5362], ["La", 0.0439, 0.4455, 0.9715], ["O", 0.397, 0.4233, 0.6848], ["O", 0.3101, 0.0551, 0.0278], ["La", 0.1163, 0.7471, 0.4063], ["Al", 0.2811, 0.5206, 0.2257], ["O", 0.4148, 0.2965, 0.0013], ["O", 0.1779, 0.5704, 0.3223], ["O", 0.6802, 0.3916, 0.707], ["O", 0.8059, 0.5022, 0.2693], ["O", 0.8732, 0.5635, 0.0319], ["O", 0.0137, 0.2484, 0.3638], ["O", 0.8835, 0.9803, 0.0493], ["O", 0.2947, 0.8384, 0.7535], ["O", 0.5079, 0.3676, 0.4804], ["La", 0.31, 0.3809, 0.8534], ["O", 0.8364, 0.5833, 0.6775], ["Al", 0.4531, 0.7576, 0.4861], ["Al", 0.3164, 0.6145, 0.0386], ["O", 0.7515, 0.8748, 0.6236], ["La", 0.0397, 0.5174, 0.6482], ["O", 0.6256, 0.6577, 0.0842], ["La", 0.5398, 0.5528, 0.6751], ["O", 0.9916, 0.7818, 0.2372], ["O", 0.2946, 0.2085, 0.7297], ["O", 0.1231, 0.9383, 0.9512], ["La", 0.3007, 0.0292, 0.833], ["O", 0.2595, 0.2008, 0.4265], ["O", 0.3453, 0.3994, 0.2833], ["La", 0.3183, 0.4603, 0.4901], ["O", 0.0264, 0.5928, 0.8356], ["O", 0.7222, 0.8547, 0.9101], ["O", 0.1289, 0.3982, 0.4966], ["O", 0.8956, 0.3066, 0.9323], ["La", 0.7493, 0.2344, 0.8186], ["O", 0.8563, 0.0604, 0.8271], ["O", 0.2084, 0.6329, 0.615], ["Al", 0.7722, 0.461, 0.6127], ["O", 0.4453, 0.614, 0.4409], ["O", 0.2186, 0.7228, 0.0137], ["La", 0.8213, 0.6629, 0.8627], ["O", 0.4831, 0.0967, 0.4876], ["O", 0.3415, 0.8922, 0.2074], ["O", 0.7051, 0.1611, 0.6078], ["La", 0.4991, 0.2125, 0.64], ["O", 0.4167, 0.5748, 0.9368], ["O", 0.1015, 0.0941, 0.7832], ["La", 0.7906, 0.3845, 0.1044], ["O", 0.5033, 0.8655, 0.3936]]}, "structure_after_r2scan": {"lattice_angstrom": [[11.674, 0.223, -0.316], [0.223, 11.717, -0.432], [-0.316, -0.432, 11.863]], "sites_fractional": [["Al", 0.2464, 0.7865, 0.6342], ["O", 0.0278, 0.364, 0.1693], ["O", 0.1423, 0.9303, 0.3274], ["La", 0.8585, 0.206, 0.4823], ["Al", 0.1331, 0.2486, 0.476], ["La", 0.715, 0.061, 0.1241], ["La", 0.5836, 0.8852, 0.7505], ["La", 0.3283, 0.9984, 0.394], ["O", 0.9665, 0.6374, 0.4745], ["O", 0.6541, 0.2034, 0.9978], ["O", 0.1006, 0.3763, 0.7643], ["La", 0.588, 0.5231, 0.3219], ["O", 0.7398, 0.8983, 0.2523], ["La", 0.8078, 0.6903, 0.1854], ["O", 0.2279, 0.5033, 0.0795], ["La", 0.7774, 0.705, 0.5151], ["La", 0.1225, 0.7731, 0.841], ["O", 0.1578, 0.2732, 0.9623], ["Al", 0.1161, 0.229, 0.7189], ["La", 0.9306, 0.9808, 0.6676], ["O", 0.672, 0.6949, 0.3366], ["O", 0.3764, 0.6371, 0.1871], ["La", 0.9935, 0.4705, 0.3517], ["O", 0.87, 0.1932, 0.166], ["La", 0.0058, 0.1308, 0.9624], ["Al", 0.4104, 0.0248, 0.1353], ["O", 0.7062, 0.1411, 0.3411], ["O", 0.4796, 0.0555, 0.7426], ["La", 0.6714, 0.9778, 0.4409], ["Al", 0.5625, 0.5688, 0.9628], ["Al", 0.0085, 0.2264, 0.2137], ["O", 0.6785, 0.5291, 0.5068], ["La", 0.9411, 0.9663, 0.2783], ["O", 0.0544, 0.199, 0.5817], ["Al", 0.5521, 0.3134, 0.0363], ["Al", 0.8441, 0.9209, 0.9161], ["O", 0.1003, 0.8413, 0.6241], ["La", 0.2624, 0.2623, 0.128], ["O", 0.5952, 0.3491, 0.1819], ["O", 0.615, 0.6178, 0.8379], ["La", 0.5283, 0.7951, 0.205], ["O", 0.3121, 0.8207, 0.5108], ["O", 0.5349, 0.7389, 0.615], ["O", 0.3909, 0.136, 0.2392], ["O", 0.6113, 0.4233, 0.9652], ["La", 0.1732, 0.9131, 0.1156], ["La", 0.5244, 0.244, 0.3398], ["O", 0.1024, 0.1217, 0.1548], ["O", 0.5443, 0.9692, 0.1094], ["O", 0.9259, 0.8282, 0.8251], ["O", 0.8913, 0.9911, 0.4617], ["O", 0.893, 0.4019, 0.5247], ["La", 0.0375, 0.4482, 0.9667], ["O", 0.4005, 0.4099, 0.701], ["O", 0.3106, 0.0559, 0.0304], ["La", 0.1089, 0.757, 0.4159], ["Al", 0.2795, 0.5334, 0.2274], ["O", 0.4083, 0.2929, 0.0004], ["O", 0.1776, 0.5762, 0.3283], ["O", 0.6996, 0.3889, 0.6878], ["O", 0.8093, 0.503, 0.2622], ["O", 0.8674, 0.5591, 0.0269], ["O", 0.0282, 0.2343, 0.3607], ["O", 0.8928, 0.9542, 0.0585], ["O", 0.3029, 0.8468, 0.763], ["O", 0.4898, 0.3668, 0.4895], ["La", 0.306, 0.3886, 0.8599], ["O", 0.8349, 0.5869, 0.6719], ["Al", 0.4521, 0.7562, 0.4884], ["Al", 0.3131, 0.6227, 0.0465], ["O", 0.7365, 0.8812, 0.616], ["La", 0.044, 0.5269, 0.648], ["O", 0.6153, 0.6454, 0.0886], ["La", 0.5427, 0.5339, 0.6665], ["O", 0.9717, 0.7729, 0.2633], ["O", 0.2691, 0.2104, 0.7359], ["O", 0.1222, 0.9503, 0.9338], ["La", 0.2851, 0.039, 0.8366], ["O", 0.2724, 0.1898, 0.4731], ["O", 0.3452, 0.4083, 0.2784], ["La", 0.3146, 0.4753, 0.4808], ["O", 0.0271, 0.5975, 0.8413], ["O", 0.7148, 0.8501, 0.9052], ["O", 0.1358, 0.4001, 0.496], ["O", 0.8878, 0.3071, 0.9273], ["La", 0.7371, 0.2339, 0.8109], ["O", 0.8377, 0.053, 0.8538], ["O", 0.2224, 0.6353, 0.6204], ["Al", 0.7791, 0.4615, 0.5986], ["O", 0.4409, 0.6146, 0.4323], ["O", 0.2223, 0.7377, 0.0145], ["La", 0.8156, 0.6585, 0.861], ["O", 0.5062, 0.0977, 0.4693], ["O", 0.3541, 0.9121, 0.2053], ["O", 0.7941, 0.1421, 0.6379], ["La", 0.4298, 0.211, 0.621], ["O", 0.409, 0.5692, 0.9462], ["O", 0.0711, 0.1075, 0.7794], ["La", 0.7907, 0.3786, 0.0982], ["O", 0.5001, 0.859, 0.4012]]}, "run_times": ["r²SCAN and HSE06 on the channel's crystal in our DFT code (4 atoms): 11 s on 16 vCPUs (Intel Xeon).", "melt, quench and vibrations of the glass with PET-MAD, 6 runs (100 atoms): 1,392 to 1,941 s each on 4 vCPUs (AMD EPYC).", "r²SCAN relaxation of the glass in our DFT code, 6 runs (100 atoms): 110 to 1,092 s each on 16 vCPUs (AMD EPYC, Intel Xeon).", "levels of the glass in our DFT code, once with HSE06 and twice with dielectric-dependent PBE0, 6 runs (100 atoms): 223 to 820 s each on 16 vCPUs (AMD EPYC, Intel Xeon).", "melt and quench of the insulator on the channel with PET-MAD, 10 runs (277 atoms): 650 to 2,382 s each on 16 vCPUs (AMD EPYC, Intel Xeon).", "r²SCAN relaxation of the stack in our DFT code, 10 runs (367 atoms): 335 to 1,178 s each on 16 vCPUs (AMD EPYC, Intel Xeon)."]}